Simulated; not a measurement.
{"formula": "FeTaMoO6", "space_group": "P4_2nm", "property": "magnetic ground state among collinear orders", "method": {"name": "r²SCAN+U (U = 2.5 eV on Fe and 2.7 eV on Mo)", "program": "dft", "known_error": "On oxides and halides with a U in our tests, it told rightly whether a magnet has a net moment or is an antiferromagnet in 158 of 184, missed measured ordered moments by 0.3 μB on average, and gave an order to 10 of 11 that really have none. Its competing phases and elements may have used one too. Put on one zero, their energies agreed within 0.13 meV per atom in nine of ten, but about one magnetic run in fifty ended in another state."}, "notes": ["The moments are spins alone, and a site's is that within a sphere whose radius is about 0.4 of its atom's shortest bond. That holds only a third to three quarters of a 4d or 5d ion's spin.", "The values with spin–orbit coupling rest on a further run, with no atom moved and the spins started along c. All the others leave it out.", "The gap in r²SCAN+U may be too narrow, but a U on Mo or W can also open a gap in a crystal that is really a metal."], "caution": "Some of these results are doubtful; see the notes after them.", "values": {"magnetic_order": "antiferromagnetic", "kind_of_order_is_decided_in_this_method": true, "net_moment_μB_per_formula_unit": 0.0, "site_moments_μB": {"Fe": [3.39, -3.39], "Mo": [0.57, -0.57]}, "with_spin_orbit": {"sizes_of_spin_moments_μB": {"Fe": 3.39, "Mo": 0.57}}, "without_it_on_the_same_k_points": {"sizes_of_spin_moments_μB": {"Fe": 3.39, "Mo": 0.57}}, "list_of_orders": [{"order": "the ground state's order (spins opposed in all of the Fe–Mo pairs at 3.12 Å, half at 3.66 Å and all of the Fe–Fe pairs at 4.69 Å)", "energy_meV_per_magnetic_atom": -19.4}, {"order": "spins opposed in none of the Fe–Mo pairs at 3.12 Å, half at 3.66 Å and all of the Fe–Fe pairs at 4.69 Å", "energy_meV_per_magnetic_atom": -19.4}, {"order": "spins opposed in none of the Fe–Mo pairs at 3.12 Å, all at 3.66 Å and none of the Fe–Fe pairs at 4.69 Å", "energy_meV_per_magnetic_atom": -8.5}, {"order": "Fe opposed to Mo (spins opposed in all of the Fe–Mo pairs at 3.12 Å, all at 3.66 Å and none of the Fe–Fe pairs at 4.69 Å)", "energy_meV_per_magnetic_atom": -7.2}, {"order": "parallel spins", "energy_meV_per_magnetic_atom": 0}]}, "structure": {"cell": {"a": 4.676, "c": 9.383}, "sites": [["Fe", "2a", 0, 0, 0], ["Ta", "2a", 0, 0, 0.3367], ["Mo", "2a", 0, 0, 0.6649], ["O", "4c", 0.1923, 0.1923, 0.4973], ["O", "4c", 0.2058, 0.2058, 0.8214], ["O", "4c", 0.2139, 0.2139, 0.1789]], "relaxed_in": "r²SCAN+U (U = 2.5 eV on Fe and 2.7 eV on Mo)", "starting_structure": "a calculated one from the Alexandria database"}, "ground_state": {"method": "r²SCAN+U", "program": "dft", "energy_above_hull_meV_per_atom": 51}, "notes_on_the_results": {"notes": ["By their coarse meshes of k-points, the list's energies can be several meV off.", "Spins are opposed in all of the Fe–Mo pairs at 3.14 Å and in half at 3.65 Å.", "This is the lowest state found from 15 collinear starts. The list's distances and energies, per Fe or Mo atom, are from rougher runs with fewer k-points, on the structure relaxed from parallel spins. With the two compared states relaxed and with the full k-points, this state lies 21 meV per Fe or Mo atom below parallel spins. The list leaves out further states, from −7.8 up.", "The electrons with a U may settle in several states, and this is the lowest that a search found in this cell."]}}